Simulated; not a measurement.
{"step": "CH3O* → CH3* + O*", "face": "η₂-CuAl(001)", "about": "Part of a network of reactions for the thermal atomic layer deposition of CuAl on itself. The slab was cut from the crystal at rev-vdW-DF2's lattice (a = 12.064, b = 4.085, c = 6.914 Å), and is 11.3 Å thick, with its lowest 70% of atoms held and Al and Cu outermost. That cell is monoclinic, with β = 124.9°. In rev-vdW-DF2 it had the lowest surface energy of 43 endings of 6 low-index faces that aren't polar, each in its smallest cell, at chemical potentials midway between those of the film's equilibria with its two neighbouring solids. In rev-vdW-DF2's tests of this slab with Cl, CO and an adatom, a finer k-mesh than the energies' moved an energy of adsorption by up to 0.02 eV (1.6%), a wider cell (where the site was the same) by 0.01 eV (1.1%), and more held layers by 0.05 eV (3.6%), where the percentages are of those energies' mean size. The film is taken to be this form of the crystal, though it may grow in another, or be amorphous.", "method": "Plane-wave PAW DFT in our DFT code. rev-vdW-DF2 made the structures and vibrations, from starts that learned potentials proposed, and r²SCAN+rVV10, optB88-vdW and RPBE are single points on those structures. optB88-vdW is close kin to rev-vdW-DF2, so their agreement shows little, and RPBE has no dispersion, so it binds large fragments too weakly. A star marks what is adsorbed. Each fragment is alone in its cell on a clean face, where a film that grows is crowded and rough. Energies are electronic, with no zero-point energy unless they say so. The slab is Al60Cu55, with its lowest 80 atoms held, in a cell of 1.23 nm² by 27.5 Å, with a dipole correction. Its k-mesh is 2×2 shifted for structures and 3×3 shifted for energies, which are extrapolated from a Gaussian smearing of 0.2 eV. Each energy had a search for lower electronic states. rev-vdW-DF2's also tested for a magnet, and the other methods have spin only where it found one. Wavenumbers are with the slab held still, so by the reduced mass the stretch of a bond to one of its atoms is too low, by up to about half where that atom is much the lighter. Reactants and products are each at their lowest found, and apart, from runs that aren't among those timed here. Atoms count as bonded within 1.22 times the sum of their covalent radii plus 0.1 Å, and hollows of different stacking aren't told apart.", "search": "The learned potential PET-MAD began 18 scans and 40 guesses with the bonds half made, and refined the lowest, which it also tried at 24 other places. Another learned potential climbed from 32 copies of the lowest tops. DFT tried 4 of the lowest paths, and a lower one may exist. Moves between sites and conformers are taken to be faster than the step. One calculator jumped between all these structures, which is the likely cause of any warning on its trajectory's energy.", "known_errors": ["Against 15 barriers of small molecules on Ru, Rh, Ir and NiAl, derived from measurements (three are those of functionals that match molecular beams, one of them RPBE), the mean absolute error was 0.41 eV (46% of the mean size) in rev-vdW-DF2, 0.50 (55%) in r²SCAN+rVV10, 0.35 (39%) in optB88-vdW and 0.16 (18%) in RPBE. On average rev-vdW-DF2 put the 7 from the gas 0.56 eV (77%) too low, the 5 splittings on the surface 0.29 eV (31%) too low and the 3 recombinations 0.28 eV (22%) too high. In rev-vdW-DF2, 29 differences between them of over 0.2 eV (0.87 on average) were 58% off, and 86% had the right sign. So rev-vdW-DF2 missed our pass mark (0.2 eV and 25%, with differences under 50% off and 85% right in sign). RPBE met it. Trends between faces are barely tested. No measured case had a halogen, a precursor or a large ligand, or was on Mo or a silicide.", "A random 162 steps were searched again on PET-MAD alone, about three times as hard and from another seed. In rev-vdW-DF2 its top was over 0.1 eV lower (about 14% of a typical barrier) in 24, and that much higher in 11. Only 10 of the lower ones were converged saddles that lead to the products, and those were at most 0.5 eV lower.", "As a test of the program alone, VASP made r²SCAN+rVV10 single points on the same structures for 1099 steps of smaller fragments without spin. Its barriers differed from our DFT code's by a mean 0.004 eV (0.6% of their mean size), and by at most 0.03."], "outcome": "The top is a saddle that was converged on DFT's forces, with a negative curvature along its mode. DFT relaxations from its two sides gave the structures before and after it. Those could stop at 0.05 eV/Å, so either may be a shelf and no true minimum.", "top_above_the_reactants_eV": {"rev-vdW-DF2": 1.61, "r²SCAN+rVV10": 1.6, "optB88-vdW": 1.5, "RPBE": 1.52, "range": "0.11 eV, 7% of their mean size (0.11 eV without RPBE)"}, "reaction_energy_eV": {"rev-vdW-DF2": -0.89, "r²SCAN+rVV10": -0.85, "optB88-vdW": -1.02, "RPBE": -0.9, "range": "0.17 eV, 19% of their mean size (0.17 eV without RPBE)", "signs": "agree"}, "rates": {"about": "By transition-state theory, at kT/h over the highest in free energy of the top and the two sides, with no tunnelling, diffusion or count of equivalent paths. Where two fragments meet, a constant is per site, and is to be multiplied by both coverages. The adsorbate's atoms vibrate harmonically on a rigid slab, with imaginary modes and those under 50 cm⁻¹ raised to that, which understates the entropy of what is loosely bound.", "°C": [200, 300, 400], "forward": {"rev-vdW-DF2_zero_point_change_to_the_top_eV": -0.17, "rev-vdW-DF2_prefactor_over_the_top_at_300_°C_per_s": "1.1e+14", "log10_rate_constant_per_s": {"rev-vdW-DF2": [-1.4, 1.4, 3.4], "r²SCAN+rVV10": [-1.3, 1.5, 3.5], "optB88-vdW": [-0.3, 2.4, 4.2], "RPBE": [-0.5, 2.2, 4.1], "range": [1.1, 1.0, 0.8], "range_without_RPBE": [1.1, 1.0, 0.8]}}, "backward": {"rev-vdW-DF2_zero_point_change_to_the_top_eV": -0.07, "rev-vdW-DF2_prefactor_over_the_top_at_300_°C_per_s": "6.9e+13", "log10_rate_constant_per_s": {"rev-vdW-DF2": [-12.0, -7.4, -4.2], "r²SCAN+rVV10": [-11.6, -7.1, -3.9], "optB88-vdW": [-12.3, -7.7, -4.4], "RPBE": [-11.3, -6.8, -3.7], "range": [1.0, 0.9, 0.7], "range_without_RPBE": [0.7, 0.6, 0.5]}}}, "in_rev-vdW-DF2": {"apart": {"CH3O*": "O to 2 Al", "CH3*": "C to 1 Al", "O*": "O to 2 Al"}, "along_the_path": {"before": {"eV_against_the_top_on_the_structures_mesh": -1.58, "parting_C1–O5_Å": 1.44, "bonded": "O to 2 Al"}, "top": {"eV_against_the_top_on_the_structures_mesh": 0.0, "parting_C1–O5_Å": 2.35, "bonded": "O to 2 Al"}, "after": {"eV_against_the_top_on_the_structures_mesh": -2.33, "parting_C1–O5_Å": 3.47, "bonded": "C to 1 Al; O to 2 Al"}}, "at_the_top": {"bonds_to_the_slab_Å": {"O5–Al(s)": [1.8, 1.8]}, "own_bonds_Å": {"C1–H2": 1.09, "C1–H3": 1.09, "C1–H4": 1.09}, "bader_charge_e": -1.45, "bader_charges_e": {"C1": -0.04, "H2": 0.03, "H3": 0.05, "H4": 0.04, "O5": -1.54}, "work_function_eV": {"clean": 4.09, "with_it": 4.15}, "moment_of_the_cell_μB": 0.69, "largest_move_of_a_slab_atom_Å": 0.63, "wavenumbers_cm-1": "257i 47 55 75 158 340 400 413 548 697 1358 1361 3020 3190 3208", "structure_Å": "C1 0.00 0.00 3.20; H2 0.81 0.60 2.80; H3 -0.81 0.48 3.73; H4 0.13 -1.07 3.30; O5 -1.30 -0.14 1.25; Al(s) -1.37 1.34 0.23; Al(s) -1.20 -1.66 0.30"}}, "run_times": ["a search for a fragment's poses with the learned potential PET-MAD (120 atoms): 282 s on 16 vCPUs (AMD EPYC).", "a search for a step's saddles with the learned potential PET-MAD (120 atoms): 1,852 s on 16 vCPUs (AMD EPYC).", "rev-vdW-DF2 search for a saddle and its ends in our DFT code, with the learned potential PET-MAD choosing the steps, 3 runs (120 atoms): 2,134 to 6,183 s each on 16 vCPUs (AMD EPYC, Intel Xeon).", "rev-vdW-DF2 relaxation of a slab in our DFT code (115 atoms): 109 s on 16 vCPUs (Intel Xeon).", "rev-vdW-DF2 single point on a slab in our DFT code, with a search for lower electronic states, 3 runs (115 to 120 atoms): 61 to 696 s each on 16 vCPUs (AMD EPYC, Intel Xeon).", "r²SCAN+rVV10 single point on a slab in our DFT code, with a search for lower electronic states (115 atoms): 171 s on 16 vCPUs (AMD EPYC).", "optB88-vdW single point on a slab in our DFT code, with a search for lower electronic states (115 atoms): 266 s on 16 vCPUs (Intel Xeon).", "RPBE single point on a slab in our DFT code, with a search for lower electronic states (115 atoms): 43 s on 16 vCPUs (AMD EPYC).", "searches for saddles and their ends with a learned potential, and not DFT (120 atoms): 27 s on one shared H100.", "r²SCAN+rVV10 single point on a slab in our DFT code, with a search for lower electronic states, 2 runs (120 atoms): 862 to 947 s each on 32 vCPUs (Intel Xeon).", "optB88-vdW single point on a slab in our DFT code, with a search for lower electronic states, 2 runs (120 atoms): 223 to 653 s each on 32 vCPUs (AMD EPYC, Intel Xeon).", "RPBE single point on a slab in our DFT code, with a search for lower electronic states, 2 runs (120 atoms): 153 to 253 s each on 32 vCPUs (AMD EPYC, Intel Xeon).", "rev-vdW-DF2 force constants of an adsorbate by finite differences in our DFT code, 2 runs (120 atoms): 1,495 to 1,679 s each on 16 vCPUs (Intel Xeon).", "rev-vdW-DF2 single point on a slab in our DFT code, with a search for lower electronic states (120 atoms): 482 s on 32 vCPUs (Intel Xeon)."]}